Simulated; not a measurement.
{"title": "Diffusion of Y through HfB₂, by Hf vacancies", "series": ["Guests in HfB₂, on the Hf site", "Y in conducting borides, oxides and phosphides, on a metal's site"], "method": "Plane-wave PAW DFT in our DFT code, in a neutral periodic cell of the ideal crystal, of fixed size, at 0 K, with no zero-point energy or spin–orbit coupling. The learned potential PET-OMat-S 1.0 proposed starting structures, and gives none of the values. r²SCAN relaxed them with quicker settings: a 2×2×2 k-mesh, a smearing of 0.2 eV, coarser grids, larger cores for a host's late metals, and plane waves that fade out around 390 eV. r²SCAN's energies are single points at those structures, on a 5×5×5 mesh (interpolated from a coarser one) with that cutoff at 390 eV and a search for lower electronic and magnetic states, and are extrapolated from a smearing of 0.1 eV to none. PBEsol, RPBE and optB86b-vdW gave single points on the coarse mesh, with spin only where r²SCAN has moments and with those structures stretched to each one's own lattice, and take r²SCAN's correction for the mesh.", "search": "The potential found 6 forms and tried 31 paths between them. r²SCAN then made 9 relaxations, screened the saddles that could matter by single points, and made 6 climbing-image elastic bands, from bent starts. No saddle's vibrations were calculated. The search allows one vacancy, within 5.7 Å of the guest, and at most one host atom on a wrong site, so it leaves out clusters of vacancies. This is diffusion through the perfect lattice, while in a real film grain boundaries are often much faster.", "definitions": "The migration barrier is the highest saddle of the lowest path found on which the guest can travel without end, over the defect's lowest form. The pair has to travel as a whole, so the vacancy must also get round the guest, or leave it and come back. A binding energy is positive where the two attract. The activation energies are the highest saddle over the lone guest on its site, with and without the cost of making the vacancy, and hold at low temperature while few guests are paired. But where a vacancy costs less than the binding energy, most guests on these sites are paired in equilibrium, so the one with equilibrium vacancies counts from the pair, and equals the migration barrier. Clusters aren't allowed for. A guest that prefers another sort of site has to pay that difference too. A removed host atom goes to a reservoir at either of two limits. Each is where the host meets that pure element (hexagonal close-packed Hf; α-rhombohedral B) or, if that comes first, where the other element's vacancies cost nothing. Each method has its own limits, which are named as in r²SCAN. These are outer bounds, which ignore antisites, the host's other compounds and any that the guest would form. A relaxation volume is by how much the defect would swell the crystal at a fixed shape (which the bulk modulus also assumes), and directions are on the conventional cell's three axes.", "known_errors": "Against measurements, the main method's activation energies with equilibrium vacancies, taken at a pure element's chemical potential or midway between the two and not at these records' narrower limits, were 51% off on average (2.25 eV, and at worst 101% too high, for Mo in MoSi₂) for 10 cases in TiC, ZrC, NbC, NiAl, MoSi₂, TiSi₂, CoSi₂ and TiN, and 9 were too high. That misses our mark for the values. The other functionals erred alike. The cell's size and the search's limits explain a part. The rest, which wasn't tested, is probably that real samples are off stoichiometry, and diffuse by clusters of defects or along boundaries. So diffusion in a real film may be many decades faster. The barrier wasn't checked apart from the other terms. In tests, a final mesh 1.6 times as dense moved 9 barriers by 0.01 eV on average (0.4% of their size, and 0.03 eV at most), and 21 vacancies' formation energies by 0.03 eV on average (1.4% of their size, and 0.13 eV at most). Cells of twice the size moved 14 barriers by 0.09 eV on average (3.0% of their size, and 0.39 eV at most), and 12 vacancies' formation energies by 0.07 eV on average (2.3% of their size, and 0.29 eV at most). VASP in our DFT code's place moved 7 barriers by 0.01 eV on average (0.3% of their size, and 0.02 eV at most), and 4 vacancies' formation energies by 0.01 eV on average (0.3% of their size, and 0.02 eV at most). The search can miss a lower path or form. Of 53 routes that a test searched again, twice as hard and with other potentials, 4 ended with a saddle or a resting form over 0.1 eV lower, and 2 with one that much higher, by up to 23% of the barrier. Binding energies are less sure in proportion. The denser mesh moved 7 of them by 0.03 eV on average (9% of their size, and 0.06 eV at most), and the larger cells moved 10 by 0.04 eV (10%, and 0.14 eV at most).", "host": {"name": "HfB₂", "structure": "AlB₂ type", "space_group": "P6/mmm (191)", "r²SCAN lattice constants, Å": [3.137, 3.137, 3.479], "r²SCAN bulk modulus, GPa": 258, "supercell": "192 sites, at least 12.55 Å from their images", "formation energy, eV per atom": {"r²SCAN": -1.07, "PBEsol": -1.08, "RPBE": -0.98, "optB86b-vdW": -1.04}, "r²SCAN mean Bader charges, e": {"Hf": 1.7, "B": -0.85}, "r²SCAN chemical potentials, in eV from the pure elements'": {"Hf-rich": {"Hf": 0.0, "B": -1.6}, "B-rich": {"Hf": -3.21, "B": 0.0}}}, "values": {"migration barrier, eV": {"r²SCAN": 6.53, "PBEsol": 6.61, "RPBE": 6.26, "optB86b-vdW": 6.41}, "vacancy's formation energy, eV": {"against pure Hf": {"r²SCAN": 4.62, "PBEsol": 5.1, "RPBE": 4.33, "optB86b-vdW": 4.76}, "Hf-rich": {"r²SCAN": 4.62, "PBEsol": 5.1, "RPBE": 4.33, "optB86b-vdW": 4.76}, "B-rich": {"r²SCAN": 1.41, "PBEsol": 1.86, "RPBE": 1.39, "optB86b-vdW": 1.63}}, "activation energy with equilibrium vacancies, eV": {"Hf-rich": {"r²SCAN": 11.33, "PBEsol": 11.9, "RPBE": 10.74, "optB86b-vdW": 11.34}, "B-rich": {"r²SCAN": 8.12, "PBEsol": 8.66, "RPBE": 7.81, "optB86b-vdW": 8.21}}, "binding energy of the lowest pair, eV": {"r²SCAN": -0.18, "PBEsol": -0.19, "RPBE": -0.15, "optB86b-vdW": -0.17}, "activation energy at a fixed concentration of vacancies, eV": {"r²SCAN": 6.71, "PBEsol": 6.8, "RPBE": 6.41, "optB86b-vdW": 6.58}, "r²SCAN binding energy of a pair 5.43 Å apart, eV": -0.18, "the path's highest hop that moves the guest": {"in which": "the guest moves 3.02 Å", "its top over the lowest pair, eV": {"r²SCAN": 5.23, "PBEsol": 5.31, "RPBE": 5.07, "optB86b-vdW": 5.18}}, "directions": "That barrier is for travel within the (0 0 1) plane or any equivalent. A vacancy that goes further than 5.7 Å from the guest wasn't tried, and might open more directions at that barrier.", "migration barrier in all three dimensions (an upper bound), eV": {"r²SCAN": 9.62, "PBEsol": 9.56, "RPBE": 9.06, "optB86b-vdW": 9.44}, "agreement": "r²SCAN, PBEsol, RPBE and optB86b-vdW put the migration barrier from 6.26 to 6.61 eV, a spread of 5% of r²SCAN's value."}, "rates": {"about": "Each is log₁₀ of a rate in s⁻¹, as ν exp(−E/kT) with that functional's energy. ν is 4.4 THz, the frequency in a sine-shaped well of the limiting hop's r²SCAN height, length and mass. That leaves out the entropy and the number of equivalent hops, which can add two or more decades, and an error of 0.1 eV is 0.75 decades at 400 °C.", "one pair's passages over the highest saddle": {"100 °C": {"r²SCAN": -75.5, "PBEsol": -76.6, "RPBE": -71.9, "optB86b-vdW": -74.0}, "400 °C": {"r²SCAN": -36.2, "PBEsol": -36.9, "RPBE": -34.2, "optB86b-vdW": -35.4}, "800 °C": {"r²SCAN": -18.0, "PBEsol": -18.4, "RPBE": -16.7, "optB86b-vdW": -17.5}}}, "the lowest form, in r²SCAN": {"form": "The guest is on a site of Hf, 0.01 Å from its centre. Empty site: Hf (5.4 Å from the guest).", "guest's nearest atoms' distances, Å": {"B": [2.54, 2.54, 2.55, 2.55, 2.55, 2.55, 2.55, 2.55, 2.55, 2.55, 2.56, 2.56], "Hf": [3.14, 3.14, 3.16, 3.16, 3.16, 3.16]}, "guest's Bader charge, e": 1.53, "guest's Bader volume, Å³": 11.6, "guest's moment, μB": 0.0, "relaxation volume, Å³": 2.6, "atoms around the guest (x y z from it, Å)": "B -1.58 0.91 -1.77; B -1.58 0.91 1.77; B 0.00 -1.83 1.77; B 0.00 -1.83 -1.77; B 0.00 1.83 1.77; B 0.00 1.83 -1.77; B 1.59 -0.91 1.77; B 1.59 -0.91 -1.77; B 1.59 0.92 1.77; B 1.59 0.92 -1.77; B -1.59 -0.92 1.78; B -1.59 -0.92 -1.78; Hf -1.57 2.73 0.00; Hf 1.58 -2.72 0.00; Hf 3.16 0.00 0.00; Hf 1.58 2.73 0.00; Hf -1.61 -2.72 0.00; Hf -3.16 -0.03 0.00; Hf 0.01 0.00 3.49; Hf 0.01 0.00 -3.49"}, "the highest saddle, in r²SCAN": {"on a hop in which": "an atom of Hf moves 3.05 Å", "that atom's nearest atoms' distances, Å": {"B": [2.21, 2.21, 2.24, 2.24, 2.87, 2.87], "Hf": [2.75, 2.84]}, "guest's nearest atoms' distances, Å": {"B": [2.53, 2.53, 2.53, 2.53, 2.55, 2.55, 2.55, 2.55, 2.58, 2.58, 2.58, 2.58], "Hf": [3.1, 3.11, 3.18, 3.19, 3.21]}, "guest's Bader charge, e": 1.57, "guest's Bader volume, Å³": 11.8, "guest's moment, μB": 0.0, "relaxation volume, Å³": 9.2, "atoms around the guest (x y z from it, Å)": "B -1.57 -0.89 -1.78; B 0.03 -1.78 -1.80; B -1.57 -0.89 1.78; B 0.03 -1.78 1.80; B -1.55 0.96 1.78; B -1.55 0.96 -1.78; B 1.62 -0.87 1.78; B 1.62 -0.87 -1.78; B 0.04 1.88 1.76; B 0.04 1.88 -1.76; B 1.62 0.96 1.76; B 1.62 0.96 -1.76; Hf -3.10 0.17 0.00; Hf 1.59 -2.67 0.00; Hf -1.52 2.79 0.00; Hf 3.19 0.05 0.00; Hf 1.62 2.78 0.00"}, "path": {"about": "Energies here are r²SCAN's with the quicker settings, over form A, which is the lowest with the final ones. These hops can be repeated without end, and each round advances the guest by 1.57 Å along [0 1 0] on average.", "forms": {"A": {"energy, eV": 0.0, "form": "The guest is on a site of Hf, 0.01 Å from its centre. Empty site: Hf (5.4 Å from the guest)."}, "B": {"energy, eV": 0.13, "form": "The guest is on a site of Hf, 0.06 Å from its centre. Empty site: Hf (3.1 Å from the guest)."}}, "hops": [{"from": "A", "to": "B", "in which": "an atom of Hf moves 3.05 Å", "top, eV": 6.52}, {"from": "B", "to": "B", "in which": "the guest moves 3.02 Å", "top, eV": 5.25}, {"from": "B", "to": "A", "in which": "an atom of Hf moves 3.05 Å", "top, eV": 6.52}]}, "run_times": ["r²SCAN relaxation of the perfect supercell, in our DFT code (192 atoms): 156 s on 16 vCPUs (AMD EPYC).", "r²SCAN single points at the full cutoff, on the fine mesh with a search for lower electronic states, and on the coarse mesh, in our DFT code, 2 runs (191 to 192 atoms): 618 to 820 s each on 32 vCPUs (AMD EPYC, Intel Xeon).", "single points in PBEsol, RPBE, optB86b-vdW, in our DFT code, 2 runs (191 to 192 atoms): 311 to 330 s each on 8 vCPUs (AMD EPYC).", "relaxations of a reference crystal or molecule in each functional, in our DFT code, 8 runs (2 to 36 atoms): 8 to 49 s each on 8 vCPUs (AMD EPYC, Intel Xeon).", "a search for forms and paths with the learned potential PET-OMat-S 1.0, which only proposes structures (191 atoms): 974 s on 8 vCPUs (AMD EPYC).", "a stretch of the search for the lowest path, which is many r²SCAN relaxations and elastic bands, in our DFT code (191 atoms): 227 s on one H100.", "r²SCAN single points at the full cutoff, on the fine mesh with a search for lower electronic states, and on the coarse mesh, in our DFT code, 7 runs (191 to 192 atoms): 41 to 55 s each on one H100.", "single points in PBEsol, RPBE, optB86b-vdW, in our DFT code, 2 runs (191 to 192 atoms): 11 to 48 s each on one H100.", "a search for single sites' forms with the learned potential PET-OMat-S 1.0, which only proposes structures, 2 runs (191 to 192 atoms): 111 to 1,089 s each on 4 vCPUs (AMD EPYC).", "r²SCAN relaxations of one site, in our DFT code, 2 runs (191 to 192 atoms): 166 to 208 s each on 8 vCPUs (AMD EPYC, AMD EPYC 9755)."]}